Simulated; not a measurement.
{"formula": "Ba3TiSn2O9", "space_group": "P-3m1", "property": "Seebeck coefficient against doping and temperature", "of": {"carriers": "electrons"}, "method": {"name": "Boltzmann equation at a constant relaxation time, on r²SCAN's bands with spin–orbit coupling", "program": "The DFT code and BoltzTraP2 26.3.1", "known_error": "In our only tests with gaps over 1 eV in r²SCAN, on three oxides and TiCoSb, whose gaps reach 2.2 eV, it fell short of all 14 measured coefficients, typically by a third."}, "notes": ["BoltzTraP2 interpolated the bands from 147 k-points that symmetry leaves distinct, and misses further points near the edges by about 2 meV.", "Each mass is that of one parabolic band with as many electrons and the same conductivity or Seebeck coefficient.", "The values without an axis are for grains of all orientations side by side.", "While one sign of carrier conducts, the coefficient depends on how the relaxation time changes with energy, and not on its length. The second set of values has scattering in proportion to the density of states, which in doped crystals missed measurements by more, nearly always falling short, and sometimes had the wrong sign.", "Doping only moves the Fermi level in the static crystal's bands, which is crude at 10²¹ per cm³. Phonon drag and polarons are left out, and whether the crystal can be so doped or so heated isn't calculated.", "The remaining notes are on the crystal's structure and ground state.", "In a wide-gap oxide of Ti, V, Nb, Ta, Mo or W, the gap in r²SCAN is typically 0 to 15% below the measured edge of absorption, by our tests."], "caution": "Some of these results are doubtful; see the notes after them.", "structure": {"cell": {"a": 5.777, "c": 7.077}, "sites": [["Ba", "1a", 0, 0, 0], ["Ba", "2d", "1/3", "2/3", 0.3347], ["Ti", "1b", 0, 0, 0.5], ["Sn", "2d", "1/3", "2/3", 0.829], ["O", "3e", 0.5, 0, 0], ["O", "6i", 0.1626, 0.8374, 0.6613]], "relaxed_in": "r²SCAN", "starting_structure": "a calculated one from the Alexandria database"}, "values": {"net_doping_per_cm3": [1e+18, 1e+19, 1e+20, 1e+21], "seebeck_coefficient_microvolt_per_K": {"300 K": [-423, -235, -114, -121], "600 K": [-665, -469, -292, -176], "900 K": [-786, -588, -394, -222]}, "seebeck_coefficient_with_scattering_by_density_of_states_microvolt_per_K": {"300 K": [-350, -162, -17, 86], "600 K": [-529, -332, -146, 8], "900 K": [-638, -440, -245, -66]}, "seebeck_coefficient_by_axis_microvolt_per_K": {"a": {"300 K": [-427, -240, -125, -137], "600 K": [-682, -486, -309, -187], "900 K": [-797, -599, -405, -228]}, "c": {"300 K": [-413, -223, -82, -33], "600 K": [-606, -409, -227, -106], "900 K": [-733, -536, -342, -181]}}, "conductivity_over_relaxation_time_1e18_per_ohm_m_s": {"300 K": [0.039, 0.37, 2.3, 7.7], "600 K": [0.011, 0.11, 0.93, 5.7], "900 K": [0.0052, 0.052, 0.5, 4.1]}, "conductivity_over_relaxation_time_by_axis_1e18_per_ohm_m_s": {"a": {"300 K": [0.042, 0.39, 2.5, 9.8], "600 K": [0.013, 0.12, 1.1, 7.3], "900 K": [0.0065, 0.065, 0.63, 5.3]}, "c": {"300 K": [0.035, 0.33, 1.8, 3.5], "600 K": [0.0073, 0.072, 0.59, 2.5], "900 K": [0.0027, 0.027, 0.25, 1.7]}}, "fermi_level_above_the_conduction_band_bottom_eV": {"300 K": [-0.06, 0.0, 0.09, 0.18], "600 K": [-0.25, -0.13, -0.01, 0.12], "900 K": [-0.49, -0.31, -0.13, 0.05]}, "conductivity_mass_in_electron_masses": {"300 K": [0.71, 0.76, 1.2, 3.7], "600 K": [2.6, 2.6, 3.0, 5.0], "900 K": [5.4, 5.4, 5.6, 6.9]}, "seebeck_mass_in_electron_masses": {"300 K": [0.58, 0.6, 0.9, 4.6], "600 K": [1.9, 1.9, 2.2, 3.9], "900 K": [3.2, 3.2, 3.3, 3.8]}, "highest_power_factor_over_relaxation_time_1e10_W_per_m_K2_s": {"300 K": 11, "600 K": 17, "900 K": 20}, "doping_at_that_power_factor_per_cm3": {"300 K": 1e+21, "600 K": 1e+21, "900 K": 1e+21}, "seebeck_coefficient_at_that_power_factor_microvolt_per_K": {"300 K": -121, "600 K": -176, "900 K": -222}, "gap_of_these_bands_eV": 3.3}, "ground_state": {"method": "r²SCAN", "program": "dft", "energy_above_hull_meV_per_atom": 0, "magnetic_order": "none"}, "notes_on_the_results": {"notes": ["The bands have a gap of 3.30 eV, against a gap of 3.30 eV without spin–orbit coupling.", "Within 0.3 eV of their bottom, the conduction bands have minima at Γ (one valley), at L (3 valleys, 0.19 eV higher) and at Γ (one valley, shared by 2 bands, 0.24 eV higher). Valleys with a barrier of under 15 meV between them count as one.", "The highest power factor is sought among the dopings of 10¹⁷ to 10²¹ per cm³ that give the coefficient the carriers' own sign, and leave the Fermi level within 0.5 eV of the gap. At 300, 600 and 900 K it is still rising at one of those limits."]}, "run_times": {"this_property": ["r²SCAN+SOC single point with band energies, 3 runs (15 atoms, 4×4×4 k-mesh): from 12 s (bands at 5 k-points) to 55 s (bands at 151 k-points) on 16 vCPUs (Intel Xeon), summing to 91 s.", "BoltzTraP2, band interpolation and Boltzmann transport (15 atoms, 16 bands, 147 irreducible k-points): 7 s on 4 vCPUs (AMD EPYC).", "BoltzTraP2, band interpolation and search for valleys (15 atoms, 16 bands, 147 irreducible k-points): 3 s on 4 vCPUs (AMD EPYC).", "Together these used 25 vCPU-minutes."]}}